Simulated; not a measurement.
{"material": "amorphous Si₃₃Ge₃₂Te₃₅", "nominal_atomic_percent": {"Ge": 32.0, "Si": 33.0, "Te": 35.0}, "how_its_cells_were_made": "A learned potential (a NEP) cooled 6 melts of about 100 atoms (starting temperature 1200 K) at 0.7 K/ps, under 0.3 GPa, and another, PET-MAD, annealed them. VASP, in r²SCAN+rVV10 without spin, then relaxed each glass's atoms and volume at 0 K. The melts were cooled under a load, which was chosen to bring six trial glasses near their measured densities. So fast a quench leaves more disorder than a real glass has, and the composition may really crystallise or unmix.", "cells": 6, "density": {"method": "The volume that VASP's r²SCAN+rVV10 gave after the learned potential's quench.", "known_error": "It was about 4% under the measured density in 32 chalcogenide glasses and films.", "g_per_cm3": 4.62}, "thermal_conductivity": {"method": "Calculated by the harmonic theory of Allen and Feldman, in r²SCAN+rVV10 without spin, by our plane-wave PAW DFT code. That relaxed each cell's atoms again at its volume, to 0.003 eV/Å, and found its force constants by perturbation theory, at 300 eV and Γ. They were interpolated to 4×4×4 wavevectors, with the long-ranged forces of the Born charges. Those forces are left out in cells 2 and 4, where the filled and empty levels at that k-point, which may be a defect's, lie within 0.5 eV, and the levels there are smeared by 0.05 eV. A mode's diffusivity sums its couplings to the others by the heat flux, and we gave that sum's delta function a Gaussian's standard deviation of 0.49 to 0.51 meV, which is four spacings of the lower half of the modes. The modes have Bose–Einstein statistics, and the structure is frozen at every temperature. Anharmonicity, the long free paths of sound waves, any electrons' heat and a film's interfaces are left out.", "known_error": "It usually reads low, and it failed its check on changes. For about 35 chalcogenide glasses and films at room temperature, it gave a median of about 0.75 of the measured value, and 0.6 to 1.15 for eight in ten. Most bulk selenides read about 0.7, as did Ge₂Sb₂Te₅, the best-measured film, while one laboratory's films and two Te-rich glasses mostly read high. It followed the changes among bulk Ge–Ga–Se glasses, but among like tellurides it did worse than assuming none. Other temperatures are unchecked, and many such glasses soften or crystallise below 600 K.", "numerical_tests": "In tests on about ten chalcogenide cells, another k-point moved the value at 300 K by up to 4%, and the recommended 500 eV by about 1% at most. Leaving out the Born charges' forces lowered it by 2 to 6%. VASP's force constants, with our own sum, gave 7% more in one cell. Twice the atoms moved GeSe₂'s by −1 ± 3%.", "at_300_k_w_per_m_k": 0.177, "its_standard_error_over_the_cells": 0.004, "by_cell_at_300_k_w_per_m_k": {"1": 0.173, "2": 0.168, "3": 0.174, "4": 0.178, "5": 0.169, "6": 0.197}, "thermal_diffusivity_at_300_k_mm2_per_s": 0.13, "by_temperature_w_per_m_k": {"100 K": 0.153, "150 K": 0.166, "200 K": 0.172, "250 K": 0.175, "300 K": 0.177, "400 K": 0.178, "500 K": 0.179, "600 K": 0.18}}, "minimum_thermal_conductivity": {"method": "Cahill and Pohl's formula, for comparison, with the speeds of sound from Voigt's averages of VASP's r²SCAN+rVV10 elastic constants. For those a learned potential proposed how the ions follow a strain.", "known_error": "It reads high. For about 35 chalcogenides, the value at 300 K was a median 1.3 times the measured one, and 1.1 to 2.1 for eight in ten. Such cells' Young's moduli average about 14% under the measured ones, so the speeds are probably a little low.", "longitudinal_and_transverse_speeds_km_per_s": [3.47, 2.01], "at_300_k_w_per_m_k": 0.44, "at_high_temperature_w_per_m_k": 0.45}, "thermodynamics": {"method": "Our harmonic sums over the same r²SCAN+rVV10 modes of our DFT code, at constant volume.", "known_error": "They weren't checked against measurements. They leave out anharmonicity, expansion, the glass transition and the configurational entropy.", "heat_capacity_j_per_g_k": {"100 K": 0.195, "150 K": 0.241, "200 K": 0.268, "250 K": 0.285, "300 K": 0.295, "400 K": 0.306, "500 K": 0.312, "600 K": 0.315}, "vibrational_entropy_at_300_k_j_per_k_and_mole_of_atoms": 35.7, "zero_point_energy_mev_per_atom": 35.0}, "vibrations": {"method": "Our sums over the same harmonic r²SCAN+rVV10 modes and Allen–Feldman diffusivities of our DFT code, with the cells pooled. A participation ratio is 1 where all atoms share a mode's energy equally.", "known_error": "They weren't checked against measurements. In four cells of various glasses, VASP's wavenumbers agreed within about 5 cm⁻¹ (root mean square). So small a cell describes the lowest band poorly, and overstates a localised mode's participation ratio.", "columns": ["per cent of the modes", "their mean diffusivity in mm²/s", "per cent of the conductivity at 300 K", "their mean participation ratio at Γ", "per cent of the infrared intensity at Γ, by the Born charges of cells 1, 3, 5 and 6"], "by_wavenumber_per_cm": {"0 to 50": [10.6, 0.347, 30.9, 0.23, 4.6], "50 to 100": [25.7, 0.199, 42.8, 0.35, 11.0], "100 to 150": [13.7, 0.106, 11.9, 0.28, 11.9], "150 to 200": [11.9, 0.074, 7.1, 0.21, 15.8], "200 to 250": [8.5, 0.052, 3.4, 0.17, 10.2], "250 to 300": [5.8, 0.031, 1.3, 0.13, 6.6], "300 to 350": [7.3, 0.019, 1.0, 0.07, 16.3], "350 to 400": [7.8, 0.021, 1.0, 0.08, 15.9], "400 to 450": [4.2, 0.012, 0.3, 0.07, 4.7], "450 to 500": [3.9, 0.009, 0.2, 0.07, 2.5], "500 to 550": [0.8, 0.004, 0.0, 0.04, 0.4]}}, "dielectric_response": {"method": "Perturbation theory in r²SCAN+rVV10 by our DFT code, on one shifted k-point, with the ions' part from the harmonic modes at Γ. One soft mode can dominate that part in a cell, so these are medians over cells 1, 3, 5 and 6.", "known_error": "These weren't checked against measurements, and defect levels in a quenched cell's gap can inflate them. In 99 chalcogenide cells the electronic constant was a median 6% above that of a method in VASP, and the static one 9%. In cells 1, 3, 5 and 6, the program warned that the k-points may be too few for this response.", "electronic_dielectric_constant": 15.6, "static_dielectric_constant": 22.4, "mean_born_charges_e": {"Ge": 0.79, "Si": 0.65, "Te": -1.37}}, "run_times": ["r²SCAN+rVV10 relaxation, perturbation theory with a field and Allen–Feldman sums in our DFT code, 4 runs (100 atoms): 728 to 780 s each on 16 vCPUs (AMD EPYC).", "r²SCAN+rVV10 relaxation, perturbation theory and Allen–Feldman sums in our DFT code, 2 runs (100 atoms): 667 to 700 s each on 16 vCPUs (AMD EPYC)."]}